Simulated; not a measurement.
{"formula": "Bi2Mg4O9", "space_group": "P-3c1", "property": "band gap under pressure", "method": {"name": "r²SCAN, from cells of slightly less and more volume with the shape and atoms relaxed, at 0 K", "program": "dft", "known_error": "In our tests of r²SCAN on nine mostly stiff crystals without moments, the gap's dE/d ln V was on average 1.0 eV from the measured one and its dE/dP 7 meV per GPa, though a soft crystal's error per GPa can be many times that."}, "notes": ["The slopes leave out spin–orbit coupling, which can change them.", "The remaining notes are on the crystal's structure and ground state.", "The gap in r²SCAN is typically 20 to 30% too narrow, by our tests."], "structure": {"cell": {"a": 5.287, "c": 14.23}, "sites": [["Bi", "4c", 0, 0, 0.1406], ["Mg", "4d", "1/3", "2/3", 0.0166], ["Mg", "4d", "1/3", "2/3", 0.3124], ["O", "6f", 0.2966, 0, 0.25], ["O", "12g", 0.0298, 0.3704, 0.9163]], "relaxed_in": "r²SCAN", "starting_structure": "a calculated one from the Alexandria database"}, "values": {"gap_slope_with_pressure_meV_per_GPa": 31.8, "gap_slope_with_log_volume_eV": -4.46, "least_direct_gap_slope_with_log_volume_eV": -4.4, "hydrostatic_bulk_modulus_GPa": 140}, "ground_state": {"method": "r²SCAN", "program": "dft", "energy_above_hull_meV_per_atom": 0, "band_gap_eV": 1.85, "band_gap_with_spin_orbit_eV": 1.89, "magnetic_order": "none"}, "notes_on_the_results": {"notes": ["With 2% less and more volume (steps of 0.02 in ln V), and the shape and atoms relaxed, the pressure changes by +2.93 and −2.69 GPa, which is a bulk modulus of 140 GPa. Each 1% of volume changes a by 0.31% and c by 0.38%.", "The r²SCAN gap changes by +90 meV when squeezed and by −89 meV when stretched, so dE/d ln V is −4.46 eV and dE/dP is 31.8 meV per GPa.", "The least direct gap changes by +88 meV when squeezed and by −87 meV when stretched, so its dE/d ln V is −4.40 eV and its dE/dP is 31.3 meV per GPa."]}, "run_times": {"this_property": ["r²SCAN relaxation in a fixed cell, 5 runs (30 atoms, 144 k-points): from 13 s to 27 s (both of those: 3 steps) on 16 vCPUs, summing to 99 s.", "r²SCAN single point with band energies, 3 runs (30 atoms, 36 k-points, bands at 14 k-points): 15 to 17 s each on 4 vCPUs (AMD EPYC), summing to 47 s.", "Together these used 30 vCPU-minutes."]}}